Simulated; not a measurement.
{"material": "amorphous SiO₂/largely crystalline HfO₂ with an oxide layer of 50% Al and 50% Bi", "family": "dipole layers between amorphous silica and largely crystalline hafnia", "design": {"dopant": "Bi", "codopant": "Al", "share": 50}, "added_cations_1e14_per_cm2": {"Al": 3.63, "Bi": 3.63}, "method": "Learned potentials made this structure. NEP89 quenched the two films, and PET-MAD relaxed them, and then, with every mass set to 25 u, melted the middle of the stack at 5000 K, held it at 3200 K for 4.5 ps, cooled it to 1400 K in 9 ps and then to 100 K, and relaxed it. r²SCAN at 500 eV (PAW, Γ point, dipole correction) then relaxed it for up to 12 steps, towards 0.12 eV/Å. Atoms tagged 0 stayed where the potentials put them, and those tagged 2 moved as one body. The undoped stacks' and crystalline oxides' values were calculated beforehand in the DFT code, with the same PAW files. A threshold shift is the vacuum step of a blank, which is the same stack with a layer of HfO₂, less this stack's.", "check_against_measurements": "This method missed its check: for six elements, differences between mean shifts were 0.32 V off, where 0.25 was allowed and predicting no change gives 0.44. That supports a large change's direction, and not its size. The other quantities are unchecked. Measured with Al alone, in other stacks: +40 mV for each 10¹⁴/cm² (Suarez-Segovia et al., IEEE Electron Device Letters), and +0.12 V for 0.56 nm of its oxide (Zheng et al., IEEE Transactions on Electron Devices, 2022). No measured shift was compared for Bi.", "limits": "There is no silicon channel, gate metal or fixed charge, and the layer was put at the interface by hand. The potentials have no explicit long-range electrostatics. PET-MAD's energies favour large dipoles more than r²SCAN's do, so it probably exaggerates differences between layers. The slab's free faces can set its gap. The melt's height is fixed by an assumed volume for each oxide, which the added thickness mostly repeats.", "note": "This is one small glass. Its step scatters from glass to glass by 0.6 to 1.2 V, depending on the layer, so only the mean of many is a prediction. A state's shares are as the DFT code divides it among the atoms, and another division would give other shares.", "zero_of_the_shifts": "The blank only adds HfO₂ to HfO₂, which should shift nothing, yet its vacuum step lies 0.26 ± 0.05 V from that of the stack with no layer, for an unknown cause. So the zero of these shifts is unsure by about that much, and those from the blank were mostly more negative than the measured ones.", "threshold_shift_of_all_cells_V": {"mean": -0.333, "standard_error": 0.073, "cells": 126, "mean_from_the_stack_with_no_layer": -0.07}, "r2SCAN": {"vacuum_step_hafnia_less_silica_eV": -0.637, "slab_gap_eV": 3.939, "highest_filled_state_shares": {"O": 0.94, "Si": 0.0, "Hf": 0.04, "Al": 0.01, "Bi": 0.01}, "lowest_empty_state_shares": {"O": 0.45, "Si": 0.01, "Hf": 0.1, "Al": 0.01, "Bi": 0.44}, "threshold_shift_V": -0.856, "largest_force_left_eV_per_angstrom": 0.824, "dopants": {"Al": {"effective_coordination_number": 4.13, "oxygen_bond_angstrom": 1.805, "share_of_its_oxygens_on_Si": 0.31, "share_of_its_oxygens_on_Hf": 0.81}, "Bi": {"effective_coordination_number": 3.66, "oxygen_bond_angstrom": 2.196, "share_of_its_oxygens_on_Si": 0.0, "share_of_its_oxygens_on_Hf": 1.0}}, "Si_O_Si_bridges": 45, "oxygens_on_one_Si": 6, "O_O_bonds": 0}, "HSE06_on_that_structure": {"vacuum_step_hafnia_less_silica_eV": -0.686, "slab_gap_eV": 4.908}, "structure_from_the_learned_potentials": {"cell_angstrom": [10.5, 10.5, 29.0], "elements": "O Si Si O O Si Si O O Si O O Si O O O O O Si O O O O O O O O O Si O O Si O O O Si Si O O O Si O O O Si O O Si O O Si Si Si O Si O O O O Si O O Si Si Si O Si Si O O O O Hf Hf O Hf Hf O O O Hf Hf O O O O O O O O O O Hf O O O Hf Hf Hf O O O O O O Hf O Hf O O O O O O O O O Hf Hf Hf O O O Hf O O O Hf O O Hf Hf Hf O O Hf O O Hf O O Hf O Hf O Al Al Bi O Al O O O O O Bi Bi O O Al Bi O O O", "tags": "10001011111010010011000010101010111011110000100001011100011010100010011012111211221212221212222112122111222112121122222121111112121121222211112211111111111111111111", "positions_angstrom": [[10.317, 0.178, 9.96], [2.773, 7.508, 6.158], [5.548, 6.995, 6.962], [3.584, 1.217, 7.903], [2.955, 1.14, 10.56], [3.217, 6.475, 8.668], [10.228, 5.221, 10.694], [1.223, 0.652, 12.344], [4.832, 10.132, 9.708], [6.194, 10.021, 10.595], [8.046, 2.163, 9.829], [2.497, 7.604, 7.757], [2.851, 0.861, 12.17], [8.548, 8.969, 6.0], [0.393, 4.509, 6.736], [5.768, 4.441, 17.358], [6.854, 7.806, 7.474], [10.115, 5.268, 9.099], [4.112, 1.055, 9.43], [4.511, 7.358, 13.433], [9.142, 8.653, 8.57], [6.147, 5.694, 6.2], [2.276, 0.732, 5.77], [8.913, 0.657, 7.537], [1.204, 4.592, 11.005], [10.33, 0.14, 5.392], [10.079, 9.189, 12.138], [8.212, 4.478, 7.443], [10.352, 0.199, 11.59], [4.796, 1.503, 5.62], [8.957, 4.451, 11.303], [2.027, 4.667, 6.69], [2.926, 6.508, 10.255], [9.176, 1.213, 12.071], [5.262, 2.144, 9.814], [0.05, 9.358, 8.99], [5.292, 3.748, 9.63], [3.634, 9.952, 12.59], [5.876, 8.81, 11.666], [1.53, 7.497, 12.766], [6.69, 4.342, 6.901], [7.545, 0.778, 5.276], [4.416, 7.71, 6.005], [2.776, 3.269, 6.28], [7.773, 1.767, 11.446], [5.593, 3.934, 8.043], [2.401, 5.958, 5.722], [9.656, 5.201, 7.552], [9.346, 6.672, 6.941], [7.27, 3.009, 12.362], [8.824, 0.057, 6.005], [2.786, 5.027, 10.971], [0.48, 7.942, 11.589], [0.905, 8.414, 10.054], [1.202, 10.078, 6.097], [2.55, 5.073, 8.178], [4.798, 6.534, 8.322], [10.039, 6.669, 11.358], [3.799, 4.1, 10.122], [6.364, 1.635, 6.033], [6.402, 4.569, 10.47], [6.475, 1.238, 7.616], [7.396, 4.534, 11.767], [3.366, 1.736, 6.387], [7.773, 1.135, 8.599], [0.888, 9.844, 7.688], [4.895, 8.956, 12.998], [8.456, 7.984, 7.265], [6.737, 3.186, 5.788], [3.334, 5.055, 12.465], [7.372, 10.242, 9.488], [1.851, 8.677, 5.504], [6.489, 0.836, 18.44], [4.554, 2.354, 23.298], [8.516, 4.518, 17.846], [7.888, 3.663, 19.523], [0.991, 8.831, 19.644], [2.803, 1.205, 23.722], [3.061, 3.003, 18.488], [3.332, 10.249, 16.017], [2.801, 10.271, 22.195], [6.306, 10.27, 22.193], [10.111, 7.419, 16.51], [4.553, 3.607, 21.716], [5.174, 8.546, 17.225], [6.306, 8.897, 23.663], [9.804, 8.896, 23.674], [8.065, 8.859, 21.711], [3.289, 2.122, 13.051], [2.801, 6.458, 23.723], [8.116, 9.802, 17.961], [4.554, 0.882, 21.907], [9.801, 5.016, 22.199], [8.053, 6.134, 21.903], [6.304, 1.205, 23.721], [2.858, 4.863, 20.182], [7.886, 8.505, 19.576], [4.553, 7.604, 23.295], [2.618, 6.304, 13.957], [1.045, 8.858, 21.711], [8.056, 3.609, 21.714], [0.67, 9.743, 17.86], [6.378, 4.935, 20.059], [6.354, 10.038, 20.004], [1.052, 0.885, 21.906], [2.8, 5.018, 22.201], [4.552, 6.132, 21.908], [1.237, 3.863, 19.547], [1.162, 5.394, 18.05], [6.305, 3.646, 23.669], [2.591, 6.943, 15.913], [8.056, 0.885, 21.903], [1.24, 1.425, 16.485], [9.833, 7.494, 19.556], [1.052, 3.607, 21.719], [2.799, 8.897, 23.663], [6.303, 6.456, 23.722], [8.056, 2.352, 23.297], [6.303, 5.018, 22.198], [5.945, 6.606, 17.479], [4.554, 8.857, 21.711], [5.953, 2.597, 19.146], [3.955, 2.643, 15.675], [4.392, 9.017, 19.325], [7.893, 7.162, 17.888], [9.824, 10.074, 20.046], [9.833, 4.698, 19.995], [8.055, 7.604, 23.294], [2.546, 7.907, 18.615], [9.799, 3.644, 23.673], [9.874, 0.849, 18.27], [3.129, 1.5, 17.105], [1.05, 7.605, 23.296], [4.393, 0.351, 18.453], [9.8, 6.453, 23.723], [9.804, 10.266, 22.196], [9.803, 1.201, 23.724], [1.051, 6.133, 21.907], [4.592, 4.166, 19.275], [4.134, 5.907, 18.195], [8.983, 1.722, 16.654], [9.699, 6.068, 18.105], [2.803, 3.647, 23.674], [1.052, 2.351, 23.301], [7.007, 5.644, 12.837], [5.794, 6.126, 13.989], [3.396, 3.532, 14.089], [6.041, 3.24, 15.711], [2.026, 4.537, 14.547], [5.044, 9.835, 15.966], [6.59, 0.695, 11.661], [2.694, 9.881, 20.149], [6.023, 7.644, 19.45], [5.988, 0.798, 16.481], [9.952, 10.021, 15.195], [1.384, 9.055, 15.948], [10.21, 1.637, 15.048], [0.557, 2.109, 19.121], [5.6, 9.496, 14.341], [2.577, 6.43, 17.621], [8.405, 8.608, 16.029], [8.255, 1.718, 19.175], [4.853, 4.653, 14.409], [6.444, 6.644, 15.533]]}, "structure_after_r2SCAN": {"cell_angstrom": [10.5, 10.5, 29.0], "elements": "O Si Si O O Si Si O O Si O O Si O O O O O Si O O O O O O O O O Si O O Si O O O Si Si O O O Si O O O Si O O Si O O Si Si Si O Si O O O O Si O O Si Si Si O Si Si O O O O Hf Hf O Hf Hf O O O Hf Hf O O O O O O O O O O Hf O O O Hf Hf Hf O O O O O O Hf O Hf O O O O O O O O O Hf Hf Hf O O O Hf O O O Hf O O Hf Hf Hf O O Hf O O Hf O O Hf O Hf O Al Al Bi O Al O O O O O Bi Bi O O Al Bi O O O", "tags": "10001011111010010011000010101010111011110000100001011100011010100010011012111211221212221212222112122111222112121122222121111112121121222211112211111111111111111111", "positions_angstrom": [[10.292, 0.177, 9.944], [2.773, 7.508, 6.158], [5.548, 6.995, 6.962], [3.584, 1.217, 7.903], [2.918, 1.245, 10.485], [3.217, 6.475, 8.668], [10.251, 5.238, 10.69], [1.21, 0.711, 12.282], [4.828, 10.176, 9.664], [6.202, 10.078, 10.527], [8.062, 2.192, 9.797], [2.497, 7.604, 7.757], [2.829, 1.024, 12.096], [8.548, 8.969, 6.0], [0.393, 4.509, 6.736], [6.323, 4.281, 17.086], [6.854, 7.806, 7.474], [10.115, 5.268, 9.099], [4.111, 1.098, 9.415], [4.606, 7.658, 13.315], [9.142, 8.653, 8.57], [6.147, 5.694, 6.2], [2.276, 0.732, 5.77], [8.913, 0.657, 7.537], [1.19, 4.524, 10.962], [10.33, 0.14, 5.392], [10.118, 9.201, 12.144], [8.212, 4.478, 7.443], [10.338, 0.21, 11.566], [4.796, 1.503, 5.62], [8.965, 4.516, 11.323], [2.027, 4.667, 6.69], [2.885, 6.498, 10.24], [9.155, 1.22, 12.037], [5.278, 2.164, 9.811], [0.05, 9.358, 8.99], [5.289, 3.763, 9.62], [3.672, 10.159, 12.495], [5.927, 8.879, 11.57], [1.708, 7.663, 12.676], [6.69, 4.342, 6.901], [7.545, 0.778, 5.276], [4.416, 7.71, 6.005], [2.776, 3.269, 6.28], [7.769, 1.806, 11.404], [5.593, 3.934, 8.043], [2.401, 5.958, 5.722], [9.656, 5.201, 7.552], [9.346, 6.672, 6.941], [7.284, 3.055, 12.313], [8.824, 0.057, 6.005], [2.761, 5.003, 10.931], [0.575, 7.981, 11.577], [0.932, 8.445, 10.031], [1.202, 10.078, 6.097], [2.55, 5.073, 8.178], [4.798, 6.534, 8.322], [10.162, 6.679, 11.387], [3.795, 4.104, 10.078], [6.364, 1.635, 6.033], [6.42, 4.588, 10.418], [6.475, 1.238, 7.616], [7.385, 4.586, 11.73], [3.366, 1.736, 6.387], [7.773, 1.135, 8.599], [0.888, 9.844, 7.688], [4.978, 9.206, 12.9], [8.456, 7.984, 7.265], [6.737, 3.186, 5.788], [3.313, 5.055, 12.403], [7.399, 10.252, 9.457], [1.851, 8.677, 5.504], [6.868, 1.746, 17.856], [4.926, 3.226, 22.525], [8.517, 5.757, 17.283], [8.234, 4.432, 18.81], [1.444, 9.715, 18.893], [3.175, 2.077, 22.949], [3.474, 3.502, 18.101], [3.52, 10.76, 15.657], [3.173, 11.143, 21.422], [6.679, 11.142, 21.42], [10.442, 8.213, 15.748], [4.926, 4.479, 20.943], [5.596, 9.157, 16.822], [6.678, 9.769, 22.89], [10.176, 9.768, 22.901], [8.437, 9.731, 20.938], [3.119, 2.34, 12.942], [3.174, 7.33, 22.95], [8.484, 10.743, 17.184], [4.926, 1.754, 21.134], [10.174, 5.888, 21.426], [8.426, 7.007, 21.13], [6.677, 2.077, 22.948], [3.191, 5.64, 19.402], [8.415, 9.44, 18.838], [4.926, 8.476, 22.522], [2.813, 6.508, 13.958], [1.418, 9.73, 20.938], [8.428, 4.481, 20.941], [1.296, 10.572, 17.08], [6.712, 5.791, 19.242], [6.811, 10.854, 19.28], [1.425, 1.758, 21.133], [3.172, 5.89, 21.428], [4.924, 7.004, 21.135], [1.612, 4.5, 18.81], [1.542, 6.077, 17.426], [6.677, 4.518, 22.896], [2.794, 7.628, 15.63], [8.428, 1.757, 21.13], [1.439, 2.185, 15.627], [10.337, 8.277, 18.802], [1.425, 4.479, 20.946], [3.172, 9.77, 22.89], [6.676, 7.329, 22.949], [8.428, 3.224, 22.524], [6.676, 5.89, 21.425], [6.614, 6.997, 17.278], [4.927, 9.729, 20.938], [6.453, 3.154, 19.241], [4.019, 2.966, 15.432], [4.901, 9.682, 18.691], [8.351, 8.199, 17.186], [10.181, 10.868, 19.222], [10.186, 5.331, 19.175], [8.427, 8.476, 22.521], [3.067, 8.506, 18.305], [10.172, 4.516, 22.9], [10.201, 1.653, 17.06], [2.967, 1.868, 16.936], [1.422, 8.477, 22.523], [4.869, 1.026, 17.7], [10.173, 7.325, 22.951], [10.176, 11.138, 21.424], [10.176, 2.073, 22.951], [1.423, 7.005, 21.135], [4.974, 4.616, 18.788], [4.693, 6.335, 17.498], [9.356, 3.047, 15.771], [10.13, 6.931, 17.361], [3.176, 4.519, 22.901], [1.425, 3.223, 22.528], [6.923, 5.657, 12.788], [5.816, 6.436, 13.916], [3.284, 3.794, 13.99], [6.11, 3.488, 15.168], [1.875, 4.823, 14.439], [5.276, 10.522, 15.699], [6.568, 0.764, 11.592], [3.071, 10.849, 19.327], [6.594, 8.401, 18.974], [6.442, 1.466, 15.815], [10.102, 11.035, 15.073], [1.663, 9.692, 15.105], [10.562, 2.673, 14.176], [1.124, 2.695, 18.071], [5.764, 9.898, 14.103], [3.097, 7.038, 17.31], [8.609, 9.427, 15.334], [8.745, 2.628, 18.176], [4.516, 5.306, 14.425], [6.721, 6.94, 15.298]]}, "run_times": ["melt and quench of 2 cells with the learned potential PET-MAD, 64 runs (164 atoms): 3,528 to 5,524 s each on 4 vCPUs (AMD EPYC).", "r²SCAN relaxation, 128 runs (164 atoms): 132 to 892 s each on 16 vCPUs (AMD EPYC, Intel Xeon).", "HSE06 single point, 4 runs (164 atoms): 434 to 742 s each on 16 vCPUs (AMD EPYC, Intel Xeon)."]}